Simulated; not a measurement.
{"formula": "Mg2Al2Te2S3", "space_group": "P-3m1", "property": "spin–orbit splittings at the band edges", "method": {"name": "r²SCAN with spin–orbit coupling", "program": "dft", "known_error": "In our tests on 11 semiconductors with no atom heavier than tellurium, r²SCAN's split-off energies were typically 5% under the measured ones (in Carrier and Wei, arXiv:cond-mat/0403409), while its gaps are usually too narrow, and its spin splittings have had only one test against measurement (Sakano et al., arXiv:1205.3005)."}, "notes": ["The bands, and so the gap, were made self-consistent with spin–orbit coupling, with no atom moved.", "The crystal has an inversion, which with time reversal keeps every level twofold, so no band's spins are split.", "The remaining notes are on the crystal's structure and ground state.", "The gap in r²SCAN+rVV10 is typically 20 to 30% too narrow, by our tests.", "With spin–orbit coupling a gap in r²SCAN+rVV10 is usually too narrow, so it needn't be nearer the real one than the gap without."], "structure": {"cell": {"a": 3.939, "c": 16.065}, "sites": [["Mg", "2d", "1/3", "2/3", 0.0915], ["Al", "2d", "1/3", "2/3", 0.6945], ["Te", "2d", "1/3", "2/3", 0.3868], ["S", "1a", 0, 0, 0], ["S", "2d", "1/3", "2/3", 0.8296]], "relaxed_in": "r²SCAN+rVV10", "starting_structure": "a calculated one, made by putting other elements into a structure from the Materials Project or the Crystallography Open Database and relaxing it with the learned potential PET-OMat"}, "values": {"r²SCAN_gap_without_the_coupling_eV": 2.63, "r²SCAN_gap_with_the_coupling_eV": 2.38, "valence_top_at": "Γ", "conduction_bottom_at": "M", "valence_spin_splitting_meV": 0, "valence_spin_splitting_coefficient_α_eV_Å": 0, "conduction_spin_splitting_meV": 0, "conduction_spin_splitting_coefficient_α_eV_Å": 0}, "ground_state": {"method": "r²SCAN+rVV10", "program": "dft", "energy_above_hull_meV_per_atom": 34, "magnetic_order": "none"}, "notes_on_the_results": {"notes": ["Without the coupling, neither edge is a threefold level that lies clear of the other bands, so no split-off energy is given."]}, "run_times": {"this_property": ["r²SCAN single point, 2 runs (9 atoms): 9 s (72 k-points) and 11 s (225 k-points) on 4 vCPUs (Intel Xeon Platinum 8488C).", "r²SCAN single point with band energies, 2 runs (9 atoms, 72 k-points): 5 s (bands at 9 k-points) and 6 s (bands at 56 k-points) on 4 vCPUs (AMD EPYC 9R45).", "r²SCAN+SOC single point with band energies (9 atoms, 72 k-points, with a search for the band edges over many further k-points): 7 s on 16 vCPUs (AMD EPYC).", "Together these used 3.9 vCPU-minutes."]}}